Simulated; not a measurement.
{"material": "amorphous Ti₄₅Nb₄₀Sc₁₀Zr₅ oxide", "nominal_atomic_percent": {"Nb": 12.7, "O": 68.25, "Sc": 3.17, "Ti": 14.29, "Zr": 1.59}, "how_its_cells_were_made": "The learned potential PET-MAD-S 1.6 cooled 6 melts of about 100 atoms (starting temperature 3400 to 4000 K) at 74 to 89 K/ps, with its pressure corrected to DFT's, to 45% of their starting temperature, and then to 300 K in a few ps. VASP, in r²SCAN+rVV10 without spin, then relaxed each glass's atoms and volume at 0 K. Springs kept the hot anions from pairing. So fast a quench leaves more disorder than a real glass has, and the composition may really crystallise or unmix.", "cell": "Number 6 of 6. One cell's values scatter about the glass's.", "atoms_in_the_cell": {"Nb": 13, "O": 69, "Sc": 3, "Ti": 15, "Zr": 1}, "structure": {"method": "A learned potential's quench, last relaxed in r²SCAN+rVV10 by our DFT code.", "cubic_cell_side_angstrom": 10.869, "positions_angstrom": {"Nb": [[10.14, 2.0, 4.95], [10.0, 7.4, 5.66], [6.16, 4.08, 9.22], [6.11, 10.32, 10.18], [7.56, 4.57, 6.35], [5.35, 0.21, 5.04], [9.95, 1.66, 1.83], [4.65, 6.96, 0.31], [4.15, 4.9, 5.61], [6.78, 5.52, 2.95], [3.14, 5.8, 2.78], [1.76, 0.48, 0.5], [9.48, 5.39, 9.82]], "O": [[0.17, 4.14, 9.66], [8.59, 6.36, 2.4], [1.23, 1.82, 4.35], [1.83, 3.16, 7.83], [5.14, 6.74, 5.96], [10.05, 8.06, 7.58], [7.3, 3.13, 8.08], [7.83, 9.36, 10.35], [2.23, 9.64, 0.39], [10.8, 9.37, 9.79], [10.37, 7.97, 1.54], [7.73, 5.04, 4.55], [3.71, 5.32, 7.34], [7.04, 3.91, 2.24], [5.38, 8.76, 0.52], [1.3, 1.03, 9.48], [6.25, 1.18, 6.31], [2.76, 5.97, 4.54], [4.56, 2.42, 2.39], [3.37, 1.67, 10.76], [9.77, 0.45, 3.36], [9.94, 2.0, 8.23], [9.24, 10.51, 8.09], [6.87, 0.56, 8.92], [8.16, 6.82, 6.14], [4.94, 5.15, 3.67], [6.58, 5.46, 7.82], [10.53, 6.27, 4.21], [4.43, 9.82, 6.18], [3.76, 1.19, 4.75], [6.16, 8.15, 7.7], [9.58, 8.89, 4.76], [7.0, 9.64, 5.33], [5.82, 3.97, 5.89], [10.8, 0.18, 0.97], [0.3, 3.31, 6.02], [7.61, 9.31, 2.52], [9.81, 2.95, 3.37], [1.48, 6.09, 1.69], [8.97, 7.19, 10.08], [4.43, 10.17, 9.19], [8.38, 1.79, 1.02], [2.99, 7.3, 10.65], [7.9, 4.6, 10.19], [0.6, 0.82, 6.51], [6.34, 7.47, 3.95], [4.61, 3.13, 8.65], [9.46, 4.95, 7.85], [5.22, 5.97, 9.64], [10.25, 5.19, 0.79], [3.99, 7.44, 2.33], [2.61, 3.96, 10.45], [3.29, 7.95, 7.93], [8.92, 0.62, 5.6], [5.92, 0.51, 0.72], [0.98, 7.08, 6.29], [8.66, 3.01, 6.01], [2.5, 3.84, 2.31], [5.71, 3.25, 0.1], [4.96, 9.92, 3.42], [4.34, 5.21, 1.2], [0.75, 6.81, 9.37], [0.56, 2.64, 1.03], [2.37, 0.9, 2.24], [3.03, 3.43, 5.24], [3.11, 1.07, 7.48], [6.48, 6.83, 1.45], [6.91, 0.81, 3.69], [1.54, 9.69, 7.79]], "Sc": [[1.1, 7.97, 0.17], [6.54, 1.97, 1.96], [8.27, 8.0, 1.1]], "Ti": [[3.02, 2.27, 8.97], [4.84, 6.84, 7.83], [4.03, 3.31, 0.83], [2.01, 2.08, 6.19], [10.38, 6.37, 2.39], [5.7, 8.58, 2.62], [9.26, 8.91, 9.1], [1.22, 7.78, 7.9], [10.76, 3.54, 7.87], [8.25, 10.36, 4.02], [0.19, 0.21, 8.2], [6.63, 7.9, 5.88], [3.47, 9.9, 7.71], [2.87, 2.17, 3.39], [1.14, 4.3, 0.57]], "Zr": [[7.98, 1.28, 7.39]]}}, "density": {"method": "The volume that VASP's r²SCAN+rVV10 gave after the learned potential's quench.", "known_error": "It was 4% from the measured density (root mean square) in 45 oxide glasses and dense films.", "g_per_cm3": 4.21}, "thermal_conductivity": {"method": "Calculated by the harmonic theory of Allen and Feldman, in r²SCAN+rVV10 without spin, by our plane-wave PAW DFT code. That relaxed the cell's atoms again at its volume, to 0.003 eV/Å, and found its force constants by perturbation theory, at 500 eV and Γ. They were interpolated to 4×4×4 wavevectors, with the long-ranged forces of the Born charges. A mode's diffusivity sums its couplings to the others by the heat flux, and we gave that sum's delta function a Gaussian's standard deviation of 1.2 meV, which is four spacings of the lower half of the modes. The modes have Bose–Einstein statistics, and the structure is frozen at every temperature. Anharmonicity, the long free paths of sound waves, any electrons' heat and a film's interfaces are left out.", "known_error": "It usually reads low, and it failed its check on films. For about 55 bulk oxide glasses at room temperature, it gave a median 0.8 of the measured value, and 0.65 to 1.1 for eight in ten. About a quarter of those were measured as diffusivities, which we multiplied by our own heat capacities. For 19 oxide and nitride films the median was 0.8 too, but that range was 0.5 to 1.6, and it predicted the changes between one laboratory's films no better than assuming none. In–Zn and In–Ga–Zn oxides read 0.45 to 0.75, and no oxide of Hf or Zr could be checked. Other temperatures are nearly unchecked, and the cold values can be much lower still, as Si₃N₄'s was at 100 K.", "at_300_k_w_per_m_k": 0.967, "along_x_y_and_z_at_300_k_w_per_m_k": [0.991, 0.907, 1.0], "by_temperature_w_per_m_k": {"100 K": 0.447, "150 K": 0.644, "200 K": 0.787, "250 K": 0.891, "300 K": 0.967, "400 K": 1.06, "500 K": 1.12, "600 K": 1.15}}, "dielectric_response": {"method": "Perturbation theory in r²SCAN+rVV10 by our DFT code, on a shifted 2×2×2 mesh, with the ions' part from the harmonic modes at Γ. One soft mode can dominate that part in a cell.", "known_error": "These weren't themselves checked against measurements. In 356 oxide cells both constants were a median 2% above those of a method in VASP, whose static constant erred by about 25% against measured oxides. That one was 1.6 to 1.8 times too high for five of nine films with much La or Zr, and only 0.4 to 0.6 of the four highest measured constants, those of Nb₂O₅, SrTa₂O₆, LaLuO₃ and a bismuth borate.", "electronic_dielectric_constant": 4.96, "static_dielectric_constant": 25.3, "mean_born_charges_e": {"Nb": 6.24, "O": -2.56, "Sc": 4.46, "Ti": 5.08, "Zr": 6.03}}, "run_times": ["r²SCAN+rVV10 relaxation, perturbation theory with a field and Allen–Feldman sums in our DFT code (101 atoms): 658 s on 16 vCPUs (AMD EPYC)."]}